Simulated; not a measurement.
{"formula": "Ba21Ge2O5", "space_group": "Fd-3m", "property": "magnetic ground state among collinear orders", "method": {"name": "r²SCAN", "program": "dft", "known_error": "On metals with no moment on V to Ni or in an f shell in our tests, it told rightly whether a magnet has a net moment or is an antiferromagnet in 4 of 7, gave moments to 7 of 18 that have no magnetic order, and made weak magnets' moments several times too large. Its competing phases and elements may have used any of our builds. Put on one zero, their energies agreed within 0.13 meV per atom in nine of ten, but about one magnetic run in fifty ended in another state."}, "notes": ["The moments are spins alone, and a site's is that within a sphere whose radius is about 0.4 of its atom's shortest bond.", "A label such as Ba1 counts that element's sites, in the structure's order."], "caution": "Some of these results are doubtful; see the notes after them.", "values": {"magnetic_order": "antiferromagnetic", "kind_of_order_is_decided_in_this_method": true, "net_moment_μB_per_formula_unit": 0.0, "site_moments_μB": {"Ba1": [0.2, -0.2], "Ba2": [0.07, -0.07, 0.0], "Ba3": [0.04, -0.04]}}, "structure": {"origin_choice": 2, "cell": {"a": 21.209}, "sites": [["Ba", "8a", 0.125, 0.125, 0.125], ["Ba", "16c", 0, 0, 0], ["Ba", "48f", 0.4997, 0.125, 0.125], ["Ba", "96g", 0.0499, 0.0499, 0.3302], ["Ge", "16d", 0.5, 0.5, 0.5], ["O", "8b", 0.375, 0.375, 0.375], ["O", "32e", 0.2836, 0.2836, 0.2836]], "relaxed_in": "r²SCAN", "starting_structure": "a calculated one from the Open Quantum Materials Database"}, "ground_state": {"method": "r²SCAN", "program": "dft", "energy_above_hull_meV_per_atom": 40}, "notes_on_the_results": {"notes": ["By their coarse meshes of k-points, the list's energies can be several meV off.", "Spins are opposed in half of the Ba1–Ba1 pairs at 9.18 Å. The spins form alternating (110) layers, 7.5 Å apart. Only some starts reach its moments, and DFT often gives such a metal moments that the real one lacks, so this one's may not be real.", "This is the lowest state found from six collinear starts. The list's distances and energies, per magnetic atom, are from rougher runs with fewer k-points, on the structure relaxed from parallel spins. With the two compared states relaxed and with the full k-points, this state lies 270 meV per magnetic atom below parallel spins. The list leaves out further states, from −152 up. The atoms that count as magnetic here are 5% of the Ba.", "In its magnetic order, a distortion shifts atoms by up to 0.05 Å, which is averaged out in the structure that is given."]}}